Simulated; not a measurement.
{"material": "Pbcn Mo₂C(101) on Fm-3m HoTe(100)", "family": "joints between two conductors", "design": {"substrate": "HoTe", "film": "Mo2C", "fit": 1}, "method": "One abrupt interface between two stoichiometric slabs in vacuum, at 0 K, with the film strained to the substrate. Indices are on the axes of each space group's standard setting. Each crystal was relaxed beforehand in r²SCAN+rVV10 in VASP. The learned potential PET-MAD ranked its faces and endings, and with D3 chose the arrangement, and but for magnetic metals and some other magnets set the film's thinning and inner displacements and each slab's far face, which DFT holds as they are. r²SCAN+rVV10 in our DFT code (PAW, 480 eV, dipole correction) relaxed up to 6 Å on each side of the interface, and the same atoms of each slab alone, for up to three pairs of endings. The values are those of the pair with the highest work of separation less the cost of its two cuts, which is the potential's less what the bare slabs gain in DFT.", "check_against_measurements": {"summary": "The works were compared with published values for 30 pairs. The 6 pairs of solid elements, whose values rest on estimated surface energies, were 0.27 J/m² off (root mean square), but the 24 of a metal on a carbide, nitride or boride, mostly measured as liquid drops and then raised by 28% (the median by which the solid metals' calculated surface energies exceed their liquids' measured surface tensions), were 1.3 J/m² too high on average, and their differences hardly beat predicting none (1.15 against 1.26 J/m²). The work functions of 41 faces, nearly all of elements, were 0.31 eV off, and 0.11 eV too low on average. Works between other compounds, and the distance, are unchecked. About a fifth of the library was added after this comparison: most of its magnets, ordered alloys and semimetals, every crystal of over 24 atoms, and those with Pr, Nd or a noble gas.", "properties": {"work of separation": {"bar": "missed, with an error in a change of 1.18 J/m², against a bar of 0.45 and 1.44 for predicting no change", "least_change_taken_as_resolved": "1.45 J/m²"}, "contact potential": {"bar": "missed, with an error in a change of 0.41 eV, against a bar of 0.30 and 0.82 for predicting no change", "least_change_taken_as_resolved": "0.45 eV"}}}, "known_limit": "Where our DFT code holds a lanthanide's 4f shell in the core, it uses pslibrary's PAW files with an added f projector. That projector was set by agreement with VASP, so a repeat in VASP isn't wholly independent.", "warnings": ["The 4f electrons of Ho are held in the core, as for a trivalent atom, by pslibrary's PAW files with an added f projector that was set by agreement with VASP.", "Nothing tests whether the two crystals would react, or whether this interface could be grown. Other faces, endings or oxygen contents can give very different values."], "caution": "Some of these results are doubtful; see the notes after them.", "substrate": {"formula": "HoTe", "space_group": "Fm-3m", "lattice_lengths_A": [6.089, 6.089, 6.089], "face": "(100)", "cells_in_the_ending": 1, "outer_planes_before_relaxing": "HoTe, HoTe at 3.0 Å", "bare_work_function_eV": 3.31}, "film": {"formula": "Mo2C", "space_group": "Pbcn", "lattice_lengths_A": [4.721, 6.046, 5.207], "face": "(101)", "cells_in_the_ending": 1, "outer_planes_before_relaxing": "Mo, Mo₂C₂ at 1.3 Å, Mo₂ at 1.7 Å, Mo₂C₂ at 3.1 Å", "note": "The lattice lengths are the unstrained crystal's, and the bare levels the strained film's.", "bare_work_function_eV": 4.05}, "fit": "3 cells of Mo₂C(101) on 7 of HoTe(100), with [11-1] along [01-3], in 129.7 Å² and 182 atoms; the film is strained by +4.9% and −3.0% in the plane and −0.2% along its normal", "values": {"work_of_separation_J_per_m2": 2.16, "shortest_distance_across_A": 2.26, "contact_potential_eV": 0.74}, "standard_errors": {"work_of_separation_J_per_m2": 0.03, "contact_potential_eV": 0.18, "shortest_distance_across_A": 0.03}, "definitions": {"work_of_separation_J_per_m2": "The energy to part the interface into two relaxed slabs, with the film still strained.", "shortest_distance_across_A": "The shortest distance between an atom of the substrate and one of the film.", "contact_potential_eV": "The film's work function less the substrate's, on the bare faces that join.", "standard_errors": "Rough allowances for tied endings, a field in a slab, charge in r²SCAN's bands or a semimetal's gap on the k-mesh. They aren't statistical, and leave out the method's own error."}, "search": ["the learned potential PET-MAD, with D3's dispersion, relaxed 30 placings of 3 pairs of endings, and has a work of separation of 1.88 J/m² for this one", "HoTe ends, before relaxing and in one cell of its face, in HoTe, HoTe at 3.0 Å", "Mo₂C ends, before relaxing and in one cell of its face, in Mo, Mo₂C₂ at 1.3 Å, Mo₂ at 1.7 Å, Mo₂C₂ at 3.1 Å", "the potential has no spin, and was given Y in place of Ho"], "other_endings": ["in the same DFT with Mo₂C ending in Mo₂C₂, Mo₂ at 0.6 Å, Mo₂C₂ at 1.9 Å, Mo₂ at 2.3 Å, which ranks 0.03 J/m² behind: contact potential +0.99 eV and work of separation 2.09 J/m² (its joined cell's furthest atom, of Ho, moved 1.17 Å; less sure, for a slab that may have changed form)", "in the same DFT with Mo₂C ending in MoC₂, Mo₂ at 0.5 Å, Mo₂C₂ at 1.9 Å, Mo₂ at 2.3 Å, which ranks 0.05 J/m² behind: contact potential +1.10 eV and work of separation 2.18 J/m² (its joined cell's furthest atom, of Ho, moved 1.87 Å; less sure, for a rearranged joined cell and a slab that may have changed form)", "another pair of endings ties with the first, in this ranking or in the potential's alone, so its values could have come first"], "bonding": "shortest distance across 2.26 Å (C–Ho, the film's atom first); contacts within 1.17 times their covalent radii and 0.7 Å of both atoms' shortest: C–Ho 3.1 per nm² at 2.26–3.11 Å, Mo–Ho 7.7 per nm² at 2.83–3.45 Å, Mo–Te 6.2 per nm² at 2.84–3.16 Å", "structure": {"cell_A": [[4.305, 8.611, 0.0], [-12.916, 4.305, 0.0], [0.0, 0.0, 38.4]], "symbols": "Ho Te Ho Te Ho Te Ho Te Ho Te Ho Te Ho Te Ho Te Ho Te Ho Te Ho Te Ho Te Ho Te Ho Te Ho Te Ho Te Ho Te Ho Te Ho Te Ho Te Ho Te Ho Te Ho Te Ho Te Ho Te Ho Te Ho Te Ho Te Mo C C Mo Mo Mo Mo C C Mo Mo Mo Mo C C Mo Mo Mo Mo C C Mo Mo Mo Mo C C Mo Mo Mo Mo C C Mo Mo Mo Mo C C Mo Mo Mo Mo C C Mo Mo Mo Mo C C Mo Mo Mo Mo C C Mo Mo Mo Mo C C Mo Mo Mo Mo C C Mo Mo Mo Mo C C Mo Mo Mo Mo C C Mo Mo Mo Mo C C Mo Mo Mo Mo C C Mo Mo Mo Mo C C Mo Mo Mo Mo C C Mo Mo Mo Mo C C Mo Mo Mo Mo C C Mo Mo Mo Mo C C Mo Mo Mo", "substrate_atoms": 56, "positions_from_the_learned_potential_A": [[-6.45, 6.43, 8.19], [-8.6, 4.27, 7.5], [-8.6, 4.27, 10.6], [-6.45, 6.42, 11.15], [-6.44, 6.43, 14.18], [-8.64, 4.3, 14.13], [-8.96, 4.13, 17.5], [-6.3, 6.18, 17.23], [-6.45, 10.73, 8.19], [-8.6, 8.58, 7.5], [-8.6, 8.57, 10.6], [-6.45, 10.73, 11.15], [-6.48, 10.73, 14.14], [-8.62, 8.53, 14.11], [-8.45, 8.29, 17.88], [-6.64, 10.58, 17.13], [-2.14, 6.43, 8.19], [-4.3, 4.27, 7.5], [-4.3, 4.27, 10.6], [-2.14, 6.42, 11.15], [-2.09, 6.41, 14.09], [-4.28, 4.29, 13.92], [-3.89, 4.55, 18.37], [-2.12, 6.59, 17.04], [-2.14, 10.73, 8.19], [-4.3, 8.58, 7.5], [-4.3, 8.57, 10.6], [-2.14, 10.73, 11.15], [-6.46, 2.18, 14.2], [-4.28, 8.59, 14.11], [-4.36, 8.69, 17.97], [-6.45, 2.22, 17.18], [-10.75, 6.43, 8.19], [-8.6, 12.88, 7.5], [-8.6, 12.88, 10.6], [-10.75, 6.42, 11.15], [-10.76, 6.42, 14.64], [-12.86, 4.31, 13.82], [-0.04, 0.14, 16.89], [-10.84, 6.45, 17.82], [2.16, 6.43, 8.19], [0.01, 4.27, 7.5], [0.01, 4.27, 10.6], [2.16, 6.42, 11.15], [2.21, 6.48, 14.24], [0.1, 4.29, 13.89], [0.04, 4.29, 17.01], [2.32, 6.38, 17.22], [-2.14, 2.12, 8.19], [0.01, 8.58, 7.5], [0.01, 8.57, 10.6], [-2.14, 2.12, 11.15], [-2.09, 2.16, 14.2], [0.03, 8.63, 14.06], [0.1, 8.6, 17.44], [-2.19, 2.24, 17.2], [-8.81, 4.27, 30.74], [-7.22, 3.05, 30.9], [-9.26, 6.31, 30.73], [-3.88, 9.79, 30.43], [-5.56, 2.15, 30.21], [-7.71, 6.73, 29.31], [-4.87, 7.39, 29.17], [-5.98, 5.62, 29.14], [-5.28, 9.52, 29.01], [-4.25, 4.49, 28.83], [-7.12, 3.86, 28.84], [-6.71, 8.95, 27.59], [-9.57, 8.32, 27.52], [-7.83, 7.15, 27.28], [-8.52, 3.23, 27.33], [-8.97, 5.33, 27.06], [-6.1, 6.02, 26.99], [-7.05, 3.47, 25.84], [-4.18, 4.15, 25.81], [-5.32, 2.32, 25.58], [-4.59, 6.27, 25.56], [-4.99, 8.37, 25.32], [-7.86, 7.67, 25.25], [-6.02, 5.73, 24.11], [-8.91, 5.04, 24.05], [-7.14, 3.92, 23.82], [-9.29, 7.15, 23.82], [-3.99, 10.71, 23.52], [-5.42, 2.77, 23.5], [-7.82, 7.37, 22.32], [-4.92, 8.09, 22.28], [-6.06, 6.26, 22.09], [-3.94, 3.02, 22.03], [-4.33, 5.11, 21.69], [-7.29, 4.51, 21.81], [-5.24, 2.3, 20.57], [-3.76, 10.5, 20.66], [-7.93, 7.77, 20.19], [-8.61, 3.9, 20.11], [-9.15, 6.0, 20.17], [-6.16, 6.71, 20.08], [-6.69, 4.13, 19.35], [2.67, 7.14, 30.74], [-8.66, 10.23, 30.9], [2.22, 9.18, 30.73], [-9.62, 8.35, 30.43], [-6.99, 9.32, 30.21], [-0.53, 0.99, 29.31], [-10.61, 5.96, 29.17], [-11.72, 4.19, 29.14], [-11.02, 8.08, 29.01], [-5.69, 11.67, 28.83], [-8.56, 11.04, 28.84], [0.47, 3.21, 27.59], [-2.39, 2.58, 27.52], [-0.66, 1.4, 27.28], [2.96, 6.1, 27.33], [2.51, 8.2, 27.06], [-11.84, 4.59, 26.99], [-8.48, 10.64, 25.84], [-5.62, 11.33, 25.81], [-6.76, 9.5, 25.58], [-10.33, 4.83, 25.56], [-10.73, 6.94, 25.32], [-0.68, 1.93, 25.25], [-11.75, 4.29, 24.12], [2.59, 7.91, 24.09], [-8.57, 11.08, 23.84], [-2.1, 1.41, 23.84], [-9.72, 9.25, 23.56], [-6.83, 9.96, 23.5], [-0.6, 1.59, 22.38], [-10.66, 6.62, 22.3], [-11.77, 4.79, 22.07], [-5.37, 10.21, 21.98], [-10.01, 3.7, 21.72], [-8.64, 11.61, 21.84], [-6.8, 9.55, 20.62], [-9.54, 9.05, 20.78], [-0.72, 1.99, 20.23], [2.82, 6.77, 20.33], [2.33, 8.86, 20.17], [-12.0, 5.12, 20.05], [-8.42, 11.24, 19.23], [-3.07, 5.71, 30.74], [-1.48, 4.49, 30.9], [-3.52, 7.75, 30.73], [-2.45, 2.61, 30.43], [0.18, 3.58, 30.21], [-1.97, 8.17, 29.31], [0.88, 8.83, 29.17], [-0.24, 7.06, 29.14], [-3.85, 2.34, 29.01], [1.49, 5.93, 28.83], [-1.38, 5.29, 28.84], [-5.28, 1.78, 27.59], [-3.83, 9.75, 27.52], [-2.09, 8.58, 27.28], [-2.78, 4.67, 27.33], [-3.23, 6.76, 27.06], [-0.35, 7.46, 26.99], [-1.31, 4.9, 25.84], [1.56, 5.59, 25.81], [0.42, 3.76, 25.58], [1.15, 7.7, 25.56], [-3.56, 1.2, 25.32], [-2.12, 9.11, 25.25], [-0.32, 7.17, 24.19], [-3.18, 6.49, 24.07], [-1.42, 5.34, 23.87], [-3.57, 8.6, 23.83], [-2.55, 3.5, 23.55], [0.31, 4.18, 23.52], [-2.07, 8.85, 22.41], [0.87, 9.53, 22.33], [-0.31, 7.71, 22.21], [1.77, 4.44, 22.06], [1.43, 6.55, 21.79], [-1.46, 5.86, 21.89], [0.44, 3.76, 20.6], [-2.28, 3.27, 20.77], [-2.18, 9.21, 20.16], [-2.74, 5.31, 20.27], [-3.24, 7.39, 20.33], [-0.42, 8.12, 20.25], [-0.85, 5.69, 19.41]], "relaxed_positions_A": [[-6.45, 6.43, 8.19], [-8.6, 4.27, 7.5], [-8.6, 4.27, 10.6], [-6.45, 6.42, 11.15], [-6.48, 6.43, 14.22], [-8.65, 4.33, 13.87], [-9.69, 3.38, 18.56], [-6.28, 6.17, 17.26], [-6.45, 10.73, 8.19], [-8.6, 8.58, 7.5], [-8.6, 8.57, 10.6], [-6.45, 10.73, 11.15], [-6.45, 10.77, 14.03], [-8.66, 8.54, 13.84], [-8.53, 8.17, 18.08], [-7.0, 10.34, 16.83], [-2.14, 6.43, 8.19], [-4.3, 4.27, 7.5], [-4.3, 4.27, 10.6], [-2.14, 6.42, 11.15], [-2.15, 6.42, 14.1], [-4.33, 4.29, 13.89], [-3.84, 4.6, 18.51], [-2.08, 6.54, 17.04], [-2.14, 10.73, 8.19], [-4.3, 8.58, 7.5], [-4.3, 8.57, 10.6], [-2.14, 10.73, 11.15], [-6.51, 2.17, 14.18], [-4.32, 8.58, 13.98], [-4.57, 8.63, 18.14], [-6.98, 2.29, 17.12], [-10.75, 6.43, 8.19], [-8.6, 12.88, 7.5], [-8.6, 12.88, 10.6], [-10.75, 6.42, 11.15], [-10.81, 6.41, 14.48], [-12.93, 4.3, 13.84], [-0.15, 0.16, 16.92], [-10.6, 6.1, 17.57], [2.16, 6.43, 8.19], [0.01, 4.27, 7.5], [0.01, 4.27, 10.6], [2.16, 6.42, 11.15], [2.16, 6.44, 14.27], [0.03, 4.29, 14.0], [0.18, 3.97, 17.26], [2.12, 6.46, 17.27], [-2.14, 2.12, 8.19], [0.01, 8.58, 7.5], [0.01, 8.57, 10.6], [-2.14, 2.12, 11.15], [-2.14, 2.17, 14.14], [-0.02, 8.62, 14.09], [-0.26, 8.9, 17.59], [-2.32, 2.26, 17.11], [-8.71, 4.32, 30.79], [-7.12, 3.11, 30.96], [-9.16, 6.37, 30.79], [-3.78, 9.84, 30.48], [-5.46, 2.2, 30.27], [-7.61, 6.79, 29.37], [-4.76, 7.44, 29.23], [-5.87, 5.67, 29.2], [-5.18, 9.57, 29.07], [-4.15, 4.55, 28.88], [-7.02, 3.91, 28.89], [-6.61, 9.01, 27.65], [-9.47, 8.37, 27.58], [-7.73, 7.2, 27.33], [-8.42, 3.29, 27.38], [-8.87, 5.38, 27.12], [-5.99, 6.08, 27.04], [-6.94, 3.52, 25.9], [-4.08, 4.2, 25.86], [-5.22, 2.37, 25.63], [-4.49, 6.32, 25.62], [-4.89, 8.43, 25.37], [-7.76, 7.72, 25.31], [-5.89, 5.74, 24.17], [-8.81, 5.08, 24.1], [-7.04, 3.94, 23.89], [-9.2, 7.17, 23.86], [-3.89, 10.72, 23.63], [-5.32, 2.8, 23.56], [-7.7, 7.38, 22.38], [-4.8, 8.12, 22.29], [-5.93, 6.31, 22.13], [-3.83, 3.05, 22.11], [-4.23, 5.13, 21.77], [-7.12, 4.51, 21.87], [-5.24, 2.45, 20.62], [-3.65, 10.45, 20.76], [-7.86, 7.81, 20.29], [-8.43, 3.96, 20.35], [-9.05, 6.0, 20.33], [-6.12, 6.7, 20.1], [-6.66, 4.12, 19.29], [2.77, 7.19, 30.79], [-8.55, 10.28, 30.96], [2.32, 9.24, 30.79], [-9.52, 8.4, 30.48], [-6.89, 9.38, 30.27], [-0.43, 1.05, 29.37], [-10.5, 6.01, 29.23], [-11.61, 4.24, 29.2], [-10.92, 8.14, 29.07], [-5.58, 11.72, 28.88], [-8.45, 11.09, 28.89], [0.57, 3.27, 27.65], [-2.29, 2.63, 27.58], [-0.55, 1.46, 27.33], [3.06, 6.16, 27.38], [2.61, 8.25, 27.12], [-11.73, 4.64, 27.04], [-8.38, 10.7, 25.9], [-5.51, 11.38, 25.86], [-6.65, 9.55, 25.63], [-10.23, 4.88, 25.62], [-10.63, 6.99, 25.37], [-0.58, 1.98, 25.31], [-11.65, 4.31, 24.16], [2.7, 7.96, 24.14], [-8.48, 11.1, 23.87], [-2.0, 1.43, 23.87], [-9.63, 9.26, 23.64], [-6.75, 9.99, 23.55], [-0.51, 1.6, 22.38], [-10.59, 6.64, 22.36], [-11.67, 4.83, 22.05], [-5.27, 10.21, 22.07], [-9.94, 3.68, 21.86], [-8.54, 11.66, 21.87], [-6.73, 9.62, 20.65], [-9.44, 9.09, 20.83], [-0.65, 2.07, 20.16], [2.9, 6.82, 20.39], [2.46, 8.91, 20.29], [-11.94, 5.14, 20.02], [-8.43, 11.23, 19.14], [-2.97, 5.76, 30.79], [-1.38, 4.54, 30.96], [-3.42, 7.8, 30.79], [-2.34, 2.66, 30.48], [0.28, 3.64, 30.27], [-1.87, 8.22, 29.37], [0.98, 8.88, 29.23], [-0.13, 7.11, 29.2], [-3.75, 2.4, 29.07], [1.59, 5.98, 28.88], [-1.28, 5.35, 28.89], [-5.17, 1.83, 27.65], [-3.73, 9.81, 27.58], [-1.99, 8.63, 27.33], [-2.68, 4.72, 27.38], [-3.13, 6.82, 27.12], [-0.25, 7.51, 27.04], [-1.2, 4.96, 25.9], [1.66, 5.64, 25.86], [0.52, 3.81, 25.63], [1.25, 7.75, 25.62], [-3.45, 1.25, 25.37], [-2.02, 9.16, 25.31], [-0.19, 7.17, 24.25], [-3.07, 6.52, 24.13], [-1.3, 5.36, 23.9], [-3.47, 8.61, 23.86], [-2.44, 3.53, 23.65], [0.41, 4.22, 23.57], [-1.96, 8.89, 22.44], [0.94, 9.58, 22.38], [-0.22, 7.77, 22.28], [1.87, 4.46, 22.12], [1.49, 6.55, 21.86], [-1.38, 5.91, 21.91], [0.48, 3.83, 20.66], [-2.2, 3.33, 20.83], [-1.99, 9.27, 20.15], [-2.64, 5.37, 20.31], [-3.09, 7.47, 20.38], [-0.29, 8.12, 20.31], [-0.74, 5.74, 19.41]], "largest_force_eV_per_A": 0.06}, "notes_on_the_results": {"warnings": ["The joined cell has rearranged, moving an atom of Ho in HoTe by 2.0 Å, and another search could end elsewhere.", "In the joined cell, through much of the slab of HoTe, some distances between neighbours have changed by about 0.3 Å beyond any strain, so it may no longer have the structure that is named."]}, "run_times": ["structure search with the learned potential PET-MAD and D3 (182 atoms): 275 s on 16 vCPUs (AMD EPYC).", "r²SCAN+rVV10 relaxation of a slab in our DFT code, 7 runs (56 to 182 atoms): 57 to 940 s each on 16 vCPUs (AMD EPYC, Intel Xeon).", "r²SCAN+rVV10 single point of a slab in our DFT code, 3 runs (182 atoms): 423 to 856 s each on 60 vCPUs (AMD EPYC, Intel Xeon).", "r²SCAN+rVV10 single point of a slab in our DFT code, 4 runs (56 to 126 atoms): 68 to 400 s each on 16 vCPUs (AMD EPYC, Intel Xeon)."]}